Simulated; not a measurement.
{"formula": "BiZnInS4", "space_group": "Imma", "property": "electronic permittivity and Born charges", "method": {"name": "HSE06 perturbation theory, with the ions held, on the structure from r²SCAN", "program": "dft", "known_error": "In our tests of HSE06 on 19 crystals without moments, the electronic permittivity was typically 2% from the measured one, and at worst 35% too low."}, "notes": ["The indices and the reflectance, at normal incidence, hold well below the gap and above the vibrations, and the polarisability is by Clausius and Mossotti's relation. A single permittivity is a mean over directions, and the single index and the reflectance follow from the mean electronic permittivity. The principal indices are listed lowest first, and the birefringence is their spread.", "Tensors have x along a and y in the plane of a and b, and a Born tensor is that of the atom at its site's listed position, with a row for each direction of the field. An element's sites are numbered in the structure's order.", "The structure's stability wasn't tested in HSE06.", "The values leave out spin–orbit coupling."], "caution": "Some of these results are doubtful; see the notes after them.", "structure": {"cell": {"a": 7.667, "b": 7.771, "c": 10.941}, "sites": [["Bi", "4c", 0.25, 0.25, 0.25], ["Zn", "4e", 0, 0.25, 0.6277], ["In", "4a", 0, 0, 0], ["S", "8h", 0, 0.0084, 0.7586], ["S", "8i", 0.2382, 0.25, 0.9949]], "relaxed_in": "r²SCAN", "starting_structure": "a calculated one from the Alexandria database"}, "values": {"electronic_permittivity": 7.63, "refractive_index": 2.76, "principal_refractive_indices": [2.737, 2.755, 2.795], "birefringence": 0.059, "reflectance_below_the_gap": 0.219, "electronic_polarisability_Å3_per_formula_unit": 26.8, "electronic_permittivity_tensor": [[7.81, 0, 0], [0, 7.49, 0], [0, 0, 7.59]], "born_charges_e": [{"site": "Bi", "mean": 4.57, "tensor": [[5.38, 0, 0.65], [0, 3.92, 0], [0.52, 0, 4.41]]}, {"site": "Zn", "mean": 2.65, "tensor": [[2.34, 0, 0], [0, 2.94, 0], [0, 0, 2.67]]}, {"site": "In", "mean": 3.66, "tensor": [[3.26, 0, 0], [0, 3.96, 0.99], [0, 1.12, 3.77]]}, {"site": "S1", "mean": -2.81, "tensor": [[-2.88, 0, 0], [0, -3.37, 0.49], [0, 0.26, -2.18]]}, {"site": "S2", "mean": -2.63, "tensor": [[-2.62, 0, 0.32], [0, -2.03, 0], [0.53, 0, -3.25]]}]}, "ground_state": {"method": "r²SCAN", "program": "dft", "energy_above_hull_meV_per_atom": 71, "magnetic_order": "none"}, "notes_on_the_results": {"notes": ["Those differ slightly, which adds to the error of any difference between the runs, and can by itself fail a check.", "The field's first k-mesh was too coarse, so HSE06's response is from a finer one.", "Where the gap without exact exchange is narrow or closed, as it is here, HSE06's electronic permittivity can be far off. In our test on PbS, as HSE06 relaxed it, it was 24% too low.", "The remaining notes are on the crystal's structure and ground state.", "Spin–orbit coupling narrows the gap in r²SCAN little, if at all. In our tests on such compounds of Pb, Bi or Po, that gap was typically 20 to 30% narrower than HSE06's, which may itself be too wide."]}, "run_times": {"this_property": ["HSE06 single point (14 atoms, 16 k-points): 13 s on 16 vCPUs (Intel Xeon).", "HSE06 DFPT permittivity and Born charges with their ground state (14 atoms, 16 k-points): 17 min on 16 vCPUs (Intel Xeon).", "r²SCAN DFPT permittivity and Born charges with their ground state (14 atoms, 16 k-points): 72 s on 16 vCPUs (Intel Xeon).", "r²SCAN DFPT permittivity and Born charges with their ground state (14 atoms, 48 k-points, 5×5×5 k-mesh for the density and further k-points of its own for the field's response): 77 s on 16 vCPUs (AMD EPYC).", "HSE06 DFPT permittivity and Born charges with their ground state (14 atoms, 4×4×4 k-mesh, further k-points of its own for the field's response): 6.5 min on 32 vCPUs (Intel Xeon).", "Together these used 8.6 vCPU-hours."]}}